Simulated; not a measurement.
{"title": "Al in place of Ge, by its depth in Ge(001)-2×1", "sort": "surface segregation", "process": "epitaxy on Ge from the vapour, or its doping, pretreatment or contamination", "equation": "Al (deep) + Ge (shallow) → Al (shallow) + Ge (deep)", "surface": "Ge(001)-2×1: rows of dimers, four to a cell. It is clean.", "series": [{"series": "surface segregation, as the dopant changes (crystal: Ge; face: (001)-2×1; cover: none; in a cell of four dimers)", "what_changes": "the dopant", "here": "Al"}, {"series": "surface segregation, as the crystal changes (dopant: Al; face: (001)-2×1; cover: none)", "what_changes": "the crystal", "here": "Ge, in a cell of four dimers"}, {"series": "surface segregation, as the face changes (dopant: Al; crystal: Ge; cover: none)", "what_changes": "the face", "here": "(001)-2×1, in a cell of four dimers"}, {"series": "surface segregation, as the cover changes (dopant: Al; crystal: Ge; face: (001)-2×1; in a cell of four dimers)", "what_changes": "the cover", "here": "none"}, {"series": "surface segregation, as the strain changes (dopant: Al; crystal: Ge; face: (001)-2×1; cover: none; in a cell of four dimers)", "what_changes": "the strain", "here": "none"}], "method": {"slab": "The slab has 14 atomic layers, and was built at the bulk's r²SCAN+rVV10 lattice constants. Its lowest two layers are held, as is the underside's ending of H. The top's reconstruction and cover were chosen, and weren't tested against others. The dopant was relaxed from the lattice's sites. No other form, such as an interstitial, was searched for. For this record DFT relaxed all but the 32 held atoms of the slab's 128 (AlGe₁₁₁H₁₆), in a periodic cell of 11.31 by 11.31 Å at 90° (1.28 nm²) that is 32.5 Å high.", "dft": "Plane-wave PAW DFT in our DFT code, with a cutoff of 510 eV (around which the plane waves fade out), a 2×2 mesh of k-points shifted from Γ by 0.5 and 0.5 of a step, Gaussian smearing of 0.02 eV and a dipole correction. Structures were converged on r²SCAN+rVV10's own forces, to 0.03 eV/Å unless a doubt says otherwise, by our optimiser, in which a learned potential only chooses the next point. Each energy is then a single point with a search for lower electronic states, magnetic ones included. The values in HSE06-D3(BJ), rev-vdW-DF2 and RPBE are such single points on r²SCAN+rVV10's structures, and not those methods' own minima or saddles. RPBE has no dispersion term, so can put a state that dispersion binds, as it does a large adsorbed molecule, far too high.", "search": "Each slab was relaxed by DFT from the built lattice, with no search for rebuilt forms, so a lower form may exist.", "warnings": "The optimiser's points go through the program's interface for dynamics, which can warn of a trajectory's energy whenever the search jumps to an unrelated structure. A real change of electronic state at a given structure shows against its single point, and is then listed as a doubt."}, "known_errors": ["This sort of step missed our check against measurements. Against 6 measured segregation enthalpies on Si(001) and Ge(001), r²SCAN+rVV10 was off by 0.29 eV on average (53% of their mean size), and too low in 4. On the same structures the error was 0.30 eV (53%) in HSE06-D3(BJ), 0.26 eV (47%) in rev-vdW-DF2, 0.28 eV (51%) in RPBE. Of 9 differences over 0.3 eV between those cases, r²SCAN+rVV10 had the right sign in 8, and was off by 0.39 eV (72%) on average. The references are all one laboratory's, from growth that may not have reached equilibrium, and no compound was checked.", "On our structures, mostly of non-metals, VASP's single points repeated 133 of r²SCAN+rVV10's barriers to 0.008 eV on average (1% of their mean size), and 159 reaction energies to 0.012 eV (1%). A finer k-mesh moved such values by under 0.01 eV on average (under 1%), and by 0.17 eV at most.", "Segregation energies can depend more on the k-mesh than that average, where the dopant gives a carrier. A dopant can also give its carrier to the surface's own states, and its energy then needn't have levelled off by the deep reference's layer.", "Energies are electronic ones, extrapolated to no smearing, with no zero-point, thermal or entropy terms and no spin–orbit coupling. They hold for this slab and coverage, and the slab's size wasn't varied for this case."], "values": [{"quantity": "segregation energy to the top atomic layer", "definition": "The neutral slab's energy with the Al atom there, less that with it in the ninth atomic layer, so it's negative where the shallower site is favoured. There is one Al atom to 128 Å² of the face, so neither state is the dilute bulk's.", "eV": {"r²SCAN+rVV10": -0.28, "HSE06-D3(BJ)": -0.44, "rev-vdW-DF2": 0.13, "RPBE": 0.2}, "agreement": "The slab's 3 methods with dispersion disagree on the sign, and span 0.57 eV, or 204% of r²SCAN+rVV10's value. RPBE, without dispersion, has the opposite sign to r²SCAN+rVV10."}, {"quantity": "segregation energy to the second atomic layer", "definition": "As for the value before, at this site.", "eV": {"r²SCAN+rVV10": -0.02, "HSE06-D3(BJ)": -0.03, "rev-vdW-DF2": 0.04, "RPBE": 0.01}, "agreement": "The slab's 3 methods with dispersion lie on both sides of zero, and span 0.07 eV."}, {"quantity": "segregation energy to the third atomic layer (between the dimer rows)", "definition": "As for the value before, at this site.", "eV": {"r²SCAN+rVV10": -0.19, "HSE06-D3(BJ)": -0.2, "rev-vdW-DF2": -0.14, "RPBE": -0.15}, "agreement": "The slab's 3 methods with dispersion agree on the sign, and span 0.06 eV, or 32% of r²SCAN+rVV10's value. RPBE, without dispersion, has the same sign as r²SCAN+rVV10."}, {"quantity": "segregation energy to the third atomic layer (under a dimer row)", "definition": "As for the value before, at this site.", "eV": {"r²SCAN+rVV10": -0.1, "HSE06-D3(BJ)": -0.08, "rev-vdW-DF2": -0.05, "RPBE": -0.08}, "agreement": "The slab's 3 methods with dispersion agree on the sign, and span 0.05 eV. RPBE, without dispersion, has the same sign as r²SCAN+rVV10."}, {"quantity": "segregation energy to the fourth atomic layer (between the dimer rows)", "definition": "As for the value before, at this site.", "eV": {"r²SCAN+rVV10": -0.08, "HSE06-D3(BJ)": -0.1, "rev-vdW-DF2": -0.06, "RPBE": -0.08}, "agreement": "The slab's 3 methods with dispersion agree on the sign, and span 0.04 eV. RPBE, without dispersion, has the same sign as r²SCAN+rVV10."}, {"quantity": "segregation energy to the fourth atomic layer (under a dimer row)", "definition": "As for the value before, at this site.", "eV": {"r²SCAN+rVV10": 0.06, "HSE06-D3(BJ)": 0.02, "rev-vdW-DF2": 0.04, "RPBE": 0.03}, "agreement": "The slab's 3 methods with dispersion agree on the sign, and span 0.04 eV."}, {"quantity": "segregation energy to the sixth atomic layer", "definition": "As for the value before, at this site.", "eV": {"r²SCAN+rVV10": -0.01, "HSE06-D3(BJ)": -0.02, "rev-vdW-DF2": -0.01, "RPBE": -0.02}, "agreement": "The slab's 3 methods with dispersion agree on the sign, and span 0.01 eV."}], "notes": ["In HSE06-D3(BJ) the total moment of 7 of the states doesn't fit the number of electrons, since levels are partly filled over the k-points. A state with a gap may lie lower in that method."], "states": {"about": "All of these are r²SCAN+rVV10's, unless a key names another method. An atom's number is its place in the cell, and a bonded neighbour is any atom within about 1.3 times the sum of the covalent radii, which at a saddle can be a mere contact. Bader's charges are left out where their basins were doubtful, and on a slab with covalent bonds between like atoms, where their signs can mislead. Löwdin's are on another scale, and are too positive by the electrons that their orbitals miss, as their mean shows. Atoms' moments are Hirshfeld's. A slab's gap and edges are those of the whole thin slab at its k-points, surface states and underside included, so they aren't the material's own. Those points omit Γ, so they can overstate even the slab's gap, and serve only to compare states. The dipole is the whole cell's, and is positive where its positive end is on top.", "each": [{"state": "Al in the top atomic layer", "formula": "AlGe₁₁₁H₁₆", "forms_relaxed_by_dft": 2, "bonded_neighbours_Å": {"Al6": "Ge12 2.44, Ge13 2.44, Ge8 2.47"}, "loewdin_charges_e": {"Al6": 0.35, "mean of all atoms": 0.03}, "moments_muB": {"cell": 1.0, "Ge8": 0.5}, "gap_eV": {"r²SCAN+rVV10": 0.33, "HSE06-D3(BJ)": 0.62}, "band_edges_from_the_vacuum_eV": {"r²SCAN+rVV10": {"highest_filled": -4.68, "lowest_empty": -4.36}, "HSE06-D3(BJ)": {"highest_filled": -4.77, "lowest_empty": -4.14}}, "dipole_e_Å": 0.0, "positions_Å": "Al6 6.40 6.40 24.86; Ge8 8.12 8.12 25.23; Ge12 7.12 4.22 24.03; Ge13 4.22 7.12 24.03"}, {"state": "Al in the second atomic layer", "formula": "AlGe₁₁₁H₁₆", "forms_relaxed_by_dft": 4, "bonded_neighbours_Å": {"Al12": "Ge6 2.47, Ge20 2.49, Ge4 2.53, Ge22 2.56"}, "loewdin_charges_e": {"Al12": 0.16, "mean of all atoms": 0.03}, "gap_eV": {"r²SCAN+rVV10": 0.0, "HSE06-D3(BJ)": 0.0}, "dipole_e_Å": -0.26, "positions_Å": "Ge4 9.08 3.18 25.73; Ge6 6.48 6.29 24.88; Al12 7.31 4.08 24.17; Ge20 5.70 2.81 22.75; Ge22 8.40 5.70 22.52"}, {"state": "Al in the third atomic layer (between the dimer rows)", "formula": "AlGe₁₁₁H₁₆", "forms_relaxed_by_dft": 2, "bonded_neighbours_Å": {"Al20": "Ge9 2.47, Ge12 2.48, Ge26 2.50, Ge27 2.50"}, "loewdin_charges_e": {"Al20": 0.16, "mean of all atoms": 0.03}, "gap_eV": {"r²SCAN+rVV10": 0.0, "HSE06-D3(BJ)": 0.0}, "dipole_e_Å": -0.23, "positions_Å": "Ge9 4.08 1.45 24.09; Ge12 7.24 4.20 24.09; Al20 5.66 2.83 22.78; Ge26 7.02 1.41 21.24; Ge27 4.29 4.24 21.24"}, {"state": "Al in the third atomic layer (under a dimer row)", "formula": "AlGe₁₁₁H₁₆", "forms_relaxed_by_dft": 2, "bonded_neighbours_Å": {"Al22": "Ge30 2.49, Ge28 2.49, Ge14 2.55, Ge12 2.55, Ge6 3.07, Ge5 3.08"}, "loewdin_charges_e": {"Al22": 0.17, "mean of all atoms": 0.03}, "gap_eV": {"r²SCAN+rVV10": 0.0, "HSE06-D3(BJ)": 0.0}, "dipole_e_Å": -0.28, "positions_Å": "Ge5 10.60 5.07 24.83; Ge6 6.38 6.25 24.83; Ge12 7.15 4.09 24.17; Ge14 9.82 7.22 24.17; Al22 8.49 5.66 22.67; Ge28 9.80 4.24 21.10; Ge30 7.17 7.07 21.10"}, {"state": "Al in the fourth atomic layer (between the dimer rows)", "formula": "AlGe₁₁₁H₁₆", "forms_relaxed_by_dft": 2, "bonded_neighbours_Å": {"Al27": "Ge38 2.46, Ge35 2.47, Ge21 2.48, Ge20 2.48"}, "loewdin_charges_e": {"Al27": 0.15, "mean of all atoms": 0.03}, "gap_eV": {"r²SCAN+rVV10": 0.0, "HSE06-D3(BJ)": 0.0}, "dipole_e_Å": -0.17, "positions_Å": "Ge20 5.66 2.83 22.73; Ge21 2.84 5.66 22.73; Al27 4.27 4.27 21.26; Ge35 2.90 2.90 19.73; Ge38 5.64 5.64 19.74"}, {"state": "Al in the fourth atomic layer (under a dimer row)", "formula": "AlGe₁₁₁H₁₆", "forms_relaxed_by_dft": 2, "bonded_neighbours_Å": {"Al30": "Ge40 2.42, Ge38 2.45, Ge22 2.48, Ge24 2.48"}, "loewdin_charges_e": {"Al30": 0.14, "mean of all atoms": 0.03}, "gap_eV": {"r²SCAN+rVV10": 0.0, "HSE06-D3(BJ)": 0.0}, "dipole_e_Å": -0.19, "positions_Å": "Ge22 8.52 5.62 22.49; Ge24 5.62 8.52 22.49; Al30 7.12 7.12 21.10; Ge38 5.66 5.66 19.79; Ge40 8.54 8.54 19.75"}, {"state": "Al in the sixth atomic layer", "formula": "AlGe₁₁₁H₁₆", "forms_relaxed_by_dft": 2, "bonded_neighbours_Å": {"Al44": "Ge52 2.44, Ge54 2.45, Ge36 2.46, Ge38 2.46"}, "loewdin_charges_e": {"Al44": 0.14, "mean of all atoms": 0.03}, "gap_eV": {"r²SCAN+rVV10": 0.0, "HSE06-D3(BJ)": 0.0}, "dipole_e_Å": -0.1, "positions_Å": "Ge36 8.42 2.76 19.74; Ge38 5.64 5.64 19.75; Al44 7.05 4.22 18.32; Ge52 5.66 2.84 16.87; Ge54 8.49 5.66 16.94"}, {"state": "Al in the ninth atomic layer", "formula": "AlGe₁₁₁H₁₆", "forms_relaxed_by_dft": 2, "bonded_neighbours_Å": {"Al70": "Ge59 2.44, Ge62 2.44, Ge77 2.46, Ge76 2.46"}, "loewdin_charges_e": {"Al70": 0.14, "mean of all atoms": 0.03}, "gap_eV": {"r²SCAN+rVV10": 0.0, "HSE06-D3(BJ)": 0.0}, "dipole_e_Å": -0.01, "positions_Å": "Ge59 4.24 4.24 15.45; Ge62 7.07 7.07 15.50; Al70 5.66 5.66 14.08; Ge76 7.07 4.25 12.64; Ge77 4.25 7.07 12.64"}]}, "run_times": ["r²SCAN+rVV10 relaxation in our DFT code, with the learned potential PET-MAD choosing the steps, 18 runs (128 atoms): 278 to 2,201 s each on 32 vCPUs (AMD EPYC, Intel Xeon).", "r²SCAN+rVV10 single point in our DFT code, with a search for lower electronic states, 18 runs (128 atoms): 165 to 1,198 s each on 32 vCPUs (AMD EPYC, Intel Xeon).", "rev-vdW-DF2 single point in our DFT code, with a search for lower electronic states, 8 runs (128 atoms): 145 to 217 s each on 32 vCPUs (AMD EPYC, AMD EPYC 9755, Intel Xeon).", "RPBE single point in our DFT code, with a search for lower electronic states, 8 runs (128 atoms): 121 to 406 s each on 32 vCPUs (AMD EPYC, AMD EPYC 9755, Intel Xeon).", "HSE06-D3(BJ) single point in our DFT code, with a search for lower electronic states, 8 runs (128 atoms): 37 to 44 s each on one H100."]}